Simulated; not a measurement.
{"formula": "C18H14Cl4N2O6", "space_group": "P-1", "property": "relaxed structure and formation energy", "method": {"name": "r²SCAN+rVV10", "program": "dft", "known_error": "On molecular and organic crystals with hydrogen in our tests, none with a Hubbard U, it put 14 formation energies 0.1 eV per atom below their measured enthalpies, and made volumes 5% too small, on average. Its competing phases and elements may have used any of our builds. Put on one zero, their energies agreed within 0.13 meV per atom in nine of ten, but about one magnetic run in fifty ended in another state."}, "notes": ["The hull is built from a list of measured and predicted phases of these elements, in the same method. Most of those were relaxed by a learned potential and then loosely by DFT, which in a few left the potential's cell as it was.", "The formation energy leaves out zero-point energy, which matters with so much hydrogen, and in our tests those of compounds rich in N–H bonds lay 0.06 to 0.19 eV per atom below their measured enthalpies.", "The cohesive energy is relative to free atoms, and not to free molecules.", "An organic compound can lie far above the hull and still keep, since its bonds change only over high barriers.", "The groups are judged by their atoms' distances, and leave out bonds to metals.", "A label such as C1 counts that element's sites, in the structure's order.", "The formation energy is relative to graphite, H₂ molecules, O₂ molecules, N₂ molecules and Cl₂ molecules.", "Our list of phases has no other structure of this formula, so none was compared.", "In a crystal of molecules, the gap in r²SCAN+rVV10 was typically 35 to 45% narrower than by G₀W₀ in our tests."], "structure": {"cell": {"a": 6.144, "b": 9.159, "c": 9.776, "alpha": 63.64, "beta": 89.06, "gamma": 75.37}, "sites": [["C", "2i", 0.0767, 0.1375, 0.4811], ["C", "2i", 0.0829, 0.4824, 0.9496], ["C", "2i", 0.0943, 0.9026, 0.4259], ["C", "2i", 0.1121, 0.3382, 0.9273], ["C", "2i", 0.1711, 0.0404, 0.4072], ["C", "2i", 0.1996, 0.7973, 0.346], ["C", "2i", 0.2164, 0.5922, 0.8739], ["C", "2i", 0.2655, 0.3097, 0.8313], ["C", "2i", 0.3639, 0.5586, 0.7773], ["H", "2i", 0.0171, 0.2468, 0.9828], ["H", "2i", 0.1269, 0.989, 0.8705], ["H", "2i", 0.2101, 0.7042, 0.8882], ["H", "2i", 0.2968, 0.199, 0.8119], ["H", "2i", 0.2504, 0.8755, 0.0326], ["H", "2i", 0.4666, 0.6408, 0.7123], ["H", "2i", 0.4965, 0.3967, 0.6798], ["O", "2i", 0.1247, 0.8512, 0.2089], ["O", "2i", 0.2677, 0.9012, 0.9257], ["O", "2i", 0.3547, 0.6663, 0.424], ["N", "2i", 0.3842, 0.4204, 0.7576], ["Cl", "2i", 0.1691, 0.3087, 0.4595], ["Cl", "2i", 0.3827, 0.087, 0.2906]], "relaxed_in": "r²SCAN+rVV10", "before_relaxation": {"source": "a measured one from the Crystallography Open Database", "space_group": "P-1", "cell": {"a": 6.306, "b": 9.325, "c": 10.04, "alpha": 62.51, "beta": 86.76, "gamma": 73.84}, "sites": [["C", "2i", 0.0746, 0.1338, 0.4826], ["C", "2i", 0.0822, 0.4831, 0.9485], ["C", "2i", 0.0959, 0.9058, 0.4253], ["C", "2i", 0.1036, 0.3457, 0.9214], ["C", "2i", 0.1701, 0.0396, 0.4087], ["C", "2i", 0.2025, 0.8029, 0.3444], ["C", "2i", 0.2182, 0.586, 0.876], ["C", "2i", 0.2546, 0.3177, 0.8253], ["C", "2i", 0.3642, 0.5521, 0.779], ["H", "2i", 0.016, 0.2734, 0.9681], ["H", "2i", 0.1588, 0.9682, 0.8736], ["H", "2i", 0.2111, 0.6774, 0.8925], ["H", "2i", 0.2698, 0.2251, 0.8089], ["H", "2i", 0.2747, 0.8671, 0.0202], ["H", "2i", 0.4533, 0.6224, 0.7295], ["H", "2i", 0.4759, 0.3987, 0.6933], ["O", "2i", 0.1253, 0.8544, 0.2139], ["O", "2i", 0.2669, 0.8959, 0.9297], ["O", "2i", 0.3612, 0.6744, 0.4181], ["N", "2i", 0.3792, 0.4207, 0.7556], ["Cl", "2i", 0.1653, 0.3019, 0.4619], ["Cl", "2i", 0.3802, 0.0889, 0.2918]]}}, "values": {"formation_energy_eV_per_atom": -0.35, "energy_above_hull_meV_per_atom": 252, "cohesive_energy_eV_per_atom": 4.97, "band_gap_eV": 2.28, "gap_is_direct": false, "least_direct_gap_eV": 2.32, "density_g_per_cm3": 1.74, "volume_Å3_per_atom": 10.77, "magnetic_order": "none", "covalent_groups_of_non_metals_per_formula_unit": {"C8Cl4O4": 1, "C10H10N2": 1, "H2O": 2}, "dimensions_of_bonding": 0, "is_polar": false, "nearest_neighbours_Å": {"H–O": 0.97, "H–N": 1.07, "C–H": 1.08, "C–O": 1.25, "C–C": 1.38, "C–Cl": 1.72}, "neighbours": {"C1 and C5": "2 C at 1.39 Å (120° apart) and 1 Cl at 1.72 to 1.73 Å", "C2 and C3": "3 C at 1.39 to 1.51 Å", "C4 and C7": "1 H at 1.08 to 1.09 Å and 2 C at 1.38 to 1.40 Å (C–C–C 120°)", "C6": "2 O at 1.25 Å (127° apart) and 1 C at 1.51 Å", "C8 and C9": "1 H at 1.08 Å, 1 N at 1.34 Å and 1 C at 1.38 Å (N–C–C 120 to 121°)", "H1, H3, H4 and H6": "1 C at 1.08 to 1.09 Å", "H2": "1 O at 0.98 Å, facing 1 O at 1.74 Å (O–H···O 173°)", "H5": "1 O at 0.97 Å, facing 1 O at 1.82 Å (O–H···O 162°)", "H7": "1 N at 1.07 Å, facing 1 O at 1.56 Å (N–H···O 170°)", "O1 and O3": "1 C at 1.25 Å", "O2": "2 H at 0.97 and 0.98 Å (103° apart)", "N": "1 H at 1.07 Å and 2 C at 1.34 Å (C–N–C 122°)", "Cl1 and Cl2": "1 C at 1.72 to 1.73 Å"}, "lowest_mixture_of_other_formulas": [{"formula": "C", "share_of_atoms": 0.364}, {"formula": "NH4Cl", "space_group": "P-43m", "share_of_atoms": 0.273, "formation_energy_eV_per_atom": -0.706, "structure_is_from": "the Materials Project"}, {"formula": "(H3O)Cl", "space_group": "R3m", "share_of_atoms": 0.227, "formation_energy_eV_per_atom": -0.969, "structure_is_from": "the Materials Project"}, {"formula": "CO2", "space_group": "Pa-3", "share_of_atoms": 0.136, "formation_energy_eV_per_atom": -1.384, "structure_is_from": "the Materials Project"}], "energy_above_that_mixture_meV_per_atom": 252}, "measured": ["Measured at an unlisted temperature: a = 6.306 Å, b = 9.325 Å, c = 10.040 Å, α = 62.51°, β = 86.76° and γ = 73.84° (He et al., Acta Crystallographica C, 2009; COD 2017329). The relaxed volume is 5.4% smaller. In the measured cell, the relaxed fractional coordinates put every atom but H within 0.10 Å of its measured place, and every H within 0.25 Å. A measured place of H is often rough, above all where it was found with X-rays, which hardly see H and put it too near the atom that it is bonded to.", "Measured: volume 11.39 Å³/atom (296 K, diffraction)."], "notes_on_the_results": {"notes": ["DFT reaches this structure both by itself and after a learned potential has taken the relaxation's first steps. No distortion of lower symmetry was looked for, except any that an order of spins or orbitals brings, so the crystal may be unstable against one.", "Its volume ends 5% smaller than in the measured structure from which it began. The calculation leaves out thermal and zero-point expansion.", "The strongest bonds, judged by their lengths, form separate C₁₀H₁₀N₂, C₈O₄Cl₄ and H₂O groups, and the shortest contact between those is H–O at 1.56 Å. Between atoms other than H it is O–N at 2.62 Å.", "No moments survive from a start with parallel spins.", "The band gap is indirect, from the zone-boundary point k = (0, 0.5, 0) to the zone-boundary point k = (0.5, 0, 0). The least direct gap lies at the zone-boundary point k = (0, 0.5, 0). Here k is in the reciprocal axes of the conventional cell."]}, "run_times": {"relaxation_and_ground_state": ["The learned potential PET-MAD, first guess at the structure, which DFT may not use (44 atoms): 25 s on 4 vCPUs (Intel Xeon).", "r²SCAN+rVV10 single point, 2 runs (44 atoms, 24 k-points, spin-polarised): 8 to 12 s each on 16 vCPUs (AMD EPYC).", "r²SCAN+rVV10 relaxation, 3 runs (44 atoms): from 10 s (12 k-points, 10 steps) to 61 s (24 k-points, 15 steps) on 16 vCPUs, summing to 88 s.", "r²SCAN+rVV10 single point with band energies, 2 runs (44 atoms, 24 k-points): 14 s (bands at 116 k-points) and 18 s (bands at 46 k-points) on 16 vCPUs.", "Together these used 39 vCPU-minutes."]}}